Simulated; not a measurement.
{"material": "amorphous SiO₂/largely crystalline HfO₂ with an oxide layer of 75% Sn and 25% C", "family": "dipole layers between amorphous silica and largely crystalline hafnia", "design": {"dopant": "C", "codopant": "Sn", "share": 75}, "added_cations_1e14_per_cm2": {"C": 1.81, "Sn": 5.44}, "method": "Learned potentials made this structure. NEP89 quenched the two films, and PET-MAD relaxed them, and then, with every mass set to 25 u, melted the middle of the stack at 5000 K, held it at 3200 K for 4.5 ps, cooled it to 1400 K in 9 ps and then to 100 K, and relaxed it. r²SCAN at 500 eV (PAW, Γ point, dipole correction) then relaxed it for up to 12 steps, towards 0.12 eV/Å. Atoms tagged 0 stayed where the potentials put them, and those tagged 2 moved as one body. The undoped stacks' and crystalline oxides' values were calculated beforehand in the DFT code, with the same PAW files. A threshold shift is the vacuum step of a blank, which is the same stack with a layer of HfO₂, less this stack's. In trials with C alone, no chain of bonds joined the silica to the hafnia in 12 of 16 cells. The shift of such a cell is that of two separate faces with the oxide between them, and not of a bonded gate stack. About half of the carbon was free CO₂.", "check_against_measurements": "This method missed its check: for six elements, differences between mean shifts were 0.32 V off, where 0.25 was allowed and predicting no change gives 0.44. That supports a large change's direction, and not its size. The other quantities are unchecked. No measured shift was compared for C. No measured shift was compared for Sn.", "limits": "There is no silicon channel, gate metal or fixed charge, and the layer was put at the interface by hand. The potentials have no explicit long-range electrostatics. PET-MAD's energies favour large dipoles more than r²SCAN's do, so it probably exaggerates differences between layers. The slab's free faces can set its gap. The melt's height is fixed by an assumed volume for each oxide, which the added thickness mostly repeats.", "note": "This is one small glass. Its step scatters from glass to glass by 0.6 to 1.2 V, depending on the layer, so only the mean of many is a prediction. A state's shares are as the DFT code divides it among the atoms, and another division would give other shares.", "zero_of_the_shifts": "The blank only adds HfO₂ to HfO₂, which should shift nothing, yet its vacuum step lies 0.26 ± 0.05 V from that of the stack with no layer, for an unknown cause. So the zero of these shifts is unsure by about that much, and those from the blank were mostly more negative than the measured ones. This layer's mean shift is negative from the blank and positive from the stack with no layer, so the calculation doesn't show which way it moves a threshold.", "threshold_shift_of_all_cells_V": {"mean": -0.036, "standard_error": 0.083, "cells": 109, "mean_from_the_stack_with_no_layer": 0.243}, "r2SCAN": {"vacuum_step_hafnia_less_silica_eV": -2.009, "slab_gap_eV": 2.932, "highest_filled_state_shares": {"O": 0.93, "Si": 0.0, "Hf": 0.07, "Sn": 0.0, "C": 0.0}, "lowest_empty_state_shares": {"O": 0.6, "Si": 0.02, "Hf": 0.04, "Sn": 0.33, "C": 0.01}, "threshold_shift_V": 0.306, "largest_force_left_eV_per_angstrom": 0.415, "dopants": {"C": {"effective_coordination_number": 2.5, "oxygen_bond_angstrom": 1.226, "share_of_its_oxygens_on_Si": 0.0, "share_of_its_oxygens_on_Hf": 0.4}, "Sn": {"effective_coordination_number": 4.5, "oxygen_bond_angstrom": 1.994, "share_of_its_oxygens_on_Si": 0.57, "share_of_its_oxygens_on_Hf": 0.3}}, "Si_O_Si_bridges": 42, "oxygens_on_one_Si": 12, "O_O_bonds": 0}, "structure_from_the_learned_potentials": {"cell_angstrom": [10.5, 10.5, 30.0], "elements": "O O O O O Si Si Si Si O Si Si O O O O O O O O Si Si O O Si Si O O O O Si O O Si Si O O Si O O Si Si Si Si O Si O O O O O O Si Si O O O Si O O O O O Si O O O O O Si O O Hf O Hf Hf Hf Hf O O O O O O O O O O O Hf O O O O O O O O O O O O O O Hf Hf Hf O O O O O Hf Hf Hf O O O O O Hf Hf Hf Hf Hf Hf O Hf O Hf Hf O O O O O Hf Hf O O Hf O O O O O O O O O O Sn O Sn O O O O C O O Sn C O O Sn Sn Sn", "tags": "011010011110010011100101011000111100001111111011100001110000000000111001221111211121211221222121121212211212212121211212122122221122111121222112111111111111111111111111", "positions_angstrom": [[1.5, 6.109, 8.821], [9.282, 3.182, 13.177], [0.989, 6.416, 16.817], [9.453, 1.032, 5.494], [0.056, 10.121, 14.547], [4.208, 8.184, 6.499], [9.647, 2.476, 6.289], [1.538, 4.94, 12.633], [1.895, 9.19, 10.926], [3.38, 9.615, 10.454], [7.226, 4.433, 9.76], [3.072, 6.487, 8.687], [7.533, 4.379, 8.19], [1.104, 4.312, 14.085], [8.498, 3.562, 5.875], [2.8, 2.696, 7.813], [2.386, 1.683, 10.183], [1.613, 3.754, 11.543], [0.961, 10.366, 11.499], [9.347, 2.106, 7.852], [7.524, 4.675, 6.604], [10.18, 3.575, 14.48], [7.769, 8.031, 7.932], [4.064, 2.894, 11.85], [6.704, 9.218, 7.962], [0.327, 7.186, 9.13], [3.729, 3.653, 15.063], [3.265, 4.152, 5.728], [8.193, 6.123, 6.219], [9.105, 8.671, 5.692], [2.533, 2.412, 11.65], [6.586, 2.873, 12.57], [9.189, 0.546, 9.967], [6.798, 10.448, 12.263], [9.963, 10.041, 6.005], [0.976, 9.902, 5.486], [5.645, 8.907, 6.777], [2.952, 1.328, 8.677], [5.598, 0.373, 11.287], [5.94, 5.534, 15.687], [9.642, 6.847, 11.886], [3.474, 6.992, 11.796], [8.138, 2.74, 12.132], [5.424, 3.69, 11.716], [9.708, 6.82, 10.243], [2.338, 2.895, 6.256], [8.173, 1.018, 12.234], [3.625, 6.588, 10.217], [7.071, 6.013, 10.053], [3.351, 7.867, 7.852], [0.69, 3.065, 6.124], [9.98, 10.101, 7.627], [4.397, 5.188, 6.367], [4.827, 10.167, 10.038], [5.835, 9.097, 9.357], [5.485, 5.166, 12.312], [5.934, 4.643, 6.164], [2.359, 10.478, 6.101], [3.961, 5.355, 7.935], [3.424, 9.337, 5.679], [2.252, 0.192, 7.733], [2.692, 1.472, 5.506], [4.458, 0.77, 8.941], [8.807, 7.499, 6.826], [10.143, 7.243, 7.689], [4.354, 6.725, 5.752], [1.052, 8.542, 9.668], [8.313, 3.565, 10.729], [5.837, 3.674, 10.136], [9.003, 0.622, 8.409], [7.481, 0.161, 7.979], [2.252, 8.038, 12.0], [3.882, 4.923, 24.086], [5.032, 3.172, 24.51], [3.65, 0.409, 17.543], [9.853, 5.322, 17.452], [9.056, 8.252, 20.248], [4.325, 1.809, 20.72], [10.282, 3.182, 24.514], [3.169, 3.433, 20.443], [2.042, 9.39, 20.451], [9.133, 6.235, 18.977], [2.59, 3.18, 24.461], [5.748, 3.55, 17.428], [5.353, 4.924, 22.696], [8.566, 3.47, 20.26], [2.384, 6.911, 18.49], [5.352, 8.425, 22.694], [10.279, 10.181, 24.509], [6.325, 10.181, 18.951], [7.837, 10.179, 24.46], [7.879, 8.429, 22.502], [5.353, 1.427, 22.691], [5.24, 1.539, 18.933], [2.587, 10.177, 24.457], [10.107, 8.643, 18.625], [0.467, 4.373, 18.693], [2.631, 1.432, 22.502], [3.162, 4.457, 18.26], [2.63, 8.431, 22.497], [8.245, 3.983, 17.699], [5.029, 10.176, 24.507], [5.027, 6.674, 24.509], [7.24, 2.27, 15.203], [3.901, 8.748, 20.62], [1.218, 10.182, 22.984], [6.924, 2.955, 19.076], [7.88, 4.928, 22.505], [10.278, 6.678, 24.51], [10.01, 8.313, 12.43], [7.835, 6.682, 24.46], [7.575, 9.136, 11.712], [6.471, 3.176, 22.984], [9.536, 1.654, 20.58], [1.221, 3.182, 22.986], [5.333, 10.276, 20.926], [9.262, 6.683, 21.412], [7.882, 1.431, 22.503], [7.798, 1.147, 19.321], [7.839, 3.179, 24.461], [2.949, 5.508, 20.088], [3.88, 8.425, 24.083], [9.13, 8.429, 24.088], [9.92, 5.053, 20.565], [6.467, 6.676, 22.985], [9.133, 4.928, 24.089], [2.586, 6.681, 24.453], [3.885, 1.425, 24.085], [1.243, 6.175, 20.807], [1.842, 2.82, 18.897], [6.468, 10.177, 22.984], [0.102, 8.431, 22.698], [0.57, 3.112, 20.927], [5.94, 3.095, 20.846], [2.837, 1.081, 19.425], [9.835, 10.156, 20.774], [9.134, 1.431, 24.089], [0.912, 10.002, 18.961], [0.103, 1.434, 22.698], [2.631, 4.926, 22.5], [1.216, 6.68, 22.981], [7.246, 8.611, 19.619], [2.058, 9.851, 17.364], [0.101, 4.93, 22.696], [8.246, 6.377, 12.556], [9.238, 4.582, 15.413], [4.421, 9.327, 18.764], [0.198, 1.447, 18.935], [0.323, 2.352, 15.322], [4.878, 7.759, 12.186], [2.931, 5.741, 12.69], [9.536, 9.959, 11.525], [8.801, 10.008, 16.057], [5.844, 0.929, 15.252], [5.826, 10.444, 16.959], [2.444, 2.119, 17.099], [2.191, 1.688, 13.067], [0.279, 5.844, 12.332], [9.689, 10.069, 15.313], [3.87, 0.836, 15.434], [4.306, 6.811, 20.595], [2.35, 2.252, 14.995], [2.188, 6.623, 17.269], [6.328, 10.281, 13.776], [3.168, 6.517, 16.426], [4.268, 4.762, 16.583], [7.198, 4.066, 15.989], [6.515, 6.773, 11.768]]}, "structure_after_r2SCAN": {"cell_angstrom": [10.5, 10.5, 30.0], "elements": "O O O O O Si Si Si Si O Si Si O O O O O O O O Si Si O O Si Si O O O O Si O O Si Si O O Si O O Si Si Si Si O Si O O O O O O Si Si O O O Si O O O O O Si O O O O O Si O O Hf O Hf Hf Hf Hf O O O O O O O O O O O Hf O O O O O O O O O O O O O O Hf Hf Hf O O O O O Hf Hf Hf O O O O O Hf Hf Hf Hf Hf Hf O Hf O Hf Hf O O O O O Hf Hf O O Hf O O O O O O O O O O Sn O Sn O O O O C O O Sn C O O Sn Sn Sn", "tags": "011010011110010011100101011000111100001111111011100001110000000000111001221111211121211221222121121212211212212121211212122122221122111121222112111111111111111111111111", "positions_angstrom": [[1.5, 6.109, 8.821], [9.315, 2.936, 13.064], [1.101, 5.612, 17.161], [9.453, 1.032, 5.494], [0.987, 9.906, 14.758], [4.208, 8.184, 6.499], [9.647, 2.476, 6.289], [1.491, 4.84, 12.662], [1.91, 9.138, 10.95], [3.378, 9.58, 10.462], [7.232, 4.317, 9.757], [3.072, 6.487, 8.687], [7.533, 4.379, 8.19], [0.904, 4.335, 14.092], [8.498, 3.562, 5.875], [2.8, 2.696, 7.813], [2.362, 1.621, 10.173], [1.601, 3.576, 11.672], [0.935, 10.27, 11.54], [9.347, 2.106, 7.852], [7.524, 4.675, 6.604], [10.171, 3.317, 14.388], [7.769, 8.031, 7.932], [4.08, 2.776, 11.839], [6.704, 9.218, 7.962], [0.319, 7.18, 9.131], [3.513, 3.145, 15.115], [3.265, 4.152, 5.728], [8.193, 6.123, 6.219], [9.105, 8.671, 5.692], [2.559, 2.272, 11.667], [6.614, 2.74, 12.555], [9.24, 0.535, 9.962], [6.821, 10.2, 12.16], [9.963, 10.041, 6.005], [0.976, 9.902, 5.486], [5.645, 8.907, 6.777], [2.952, 1.328, 8.677], [5.602, 0.266, 11.29], [5.864, 4.844, 15.847], [9.64, 6.792, 11.885], [3.458, 6.892, 11.815], [8.132, 2.527, 12.055], [5.444, 3.559, 11.721], [9.657, 6.914, 10.235], [2.338, 2.895, 6.256], [8.137, 0.805, 12.2], [3.616, 6.545, 10.224], [7.094, 5.889, 10.1], [3.351, 7.867, 7.852], [0.69, 3.065, 6.124], [9.98, 10.101, 7.627], [4.397, 5.188, 6.367], [4.809, 10.135, 10.014], [5.808, 9.072, 9.326], [5.495, 5.028, 12.341], [5.934, 4.643, 6.164], [2.359, 10.478, 6.101], [3.961, 5.355, 7.935], [3.424, 9.337, 5.679], [2.252, 0.192, 7.733], [2.692, 1.472, 5.506], [4.458, 0.77, 8.941], [8.807, 7.499, 6.826], [10.143, 7.243, 7.689], [4.354, 6.725, 5.752], [1.051, 8.525, 9.684], [8.307, 3.382, 10.666], [5.839, 3.568, 10.134], [9.003, 0.622, 8.409], [7.481, 0.161, 7.979], [2.271, 7.981, 12.017], [3.821, 3.812, 23.944], [4.971, 2.061, 24.369], [3.565, -0.529, 17.375], [9.857, 4.5, 17.422], [8.962, 7.156, 20.168], [4.272, 0.673, 20.566], [10.221, 2.071, 24.373], [3.107, 2.301, 20.375], [1.929, 8.564, 20.491], [9.007, 5.226, 18.97], [2.529, 2.069, 24.32], [5.647, 2.703, 17.414], [5.291, 3.812, 22.555], [8.478, 2.388, 20.183], [2.44, 6.364, 18.787], [5.29, 7.314, 22.553], [10.217, 9.07, 24.368], [6.254, 9.131, 18.777], [7.776, 9.068, 24.318], [7.818, 7.318, 22.361], [5.292, 0.316, 22.55], [5.188, 0.514, 18.761], [2.526, 9.066, 24.316], [10.085, 7.543, 18.569], [0.318, 3.32, 18.576], [2.57, 0.321, 22.36], [3.028, 3.636, 18.312], [2.568, 7.32, 22.356], [8.211, 3.075, 17.651], [4.968, 9.065, 24.365], [4.966, 5.563, 24.368], [7.172, 1.626, 15.135], [3.702, 7.624, 20.288], [1.156, 9.071, 22.842], [6.872, 1.937, 18.961], [7.819, 3.817, 22.363], [10.217, 5.567, 24.369], [9.964, 8.245, 12.521], [7.774, 5.571, 24.319], [7.59, 8.956, 11.456], [6.41, 2.065, 22.843], [9.423, 0.554, 20.458], [1.16, 2.071, 22.845], [5.161, 9.153, 20.726], [9.239, 5.596, 21.363], [7.821, 0.32, 22.362], [7.728, 0.099, 19.187], [7.778, 2.068, 24.32], [2.974, 4.378, 20.231], [3.819, 7.314, 23.941], [9.069, 7.318, 23.946], [9.828, 3.956, 20.473], [6.406, 5.564, 22.844], [9.072, 3.817, 23.947], [2.525, 5.57, 24.312], [3.824, 0.314, 23.944], [1.195, 5.055, 20.69], [1.716, 1.816, 18.851], [6.407, 9.066, 22.843], [0.04, 7.32, 22.556], [0.507, 2.035, 20.79], [5.867, 1.994, 20.723], [2.777, 0.068, 19.223], [9.701, 9.077, 20.642], [9.073, 0.32, 23.948], [0.83, 8.963, 18.872], [0.042, 0.323, 22.557], [2.57, 3.814, 22.358], [1.154, 5.568, 22.84], [7.184, 7.568, 19.454], [1.975, 8.888, 17.244], [0.04, 3.819, 22.554], [8.276, 6.26, 12.577], [9.108, 4.082, 15.425], [4.354, 8.338, 18.508], [0.124, 0.388, 18.839], [0.356, 2.075, 15.152], [4.883, 7.606, 12.226], [2.892, 5.645, 12.705], [9.539, 9.795, 11.412], [9.682, 9.588, 16.197], [5.863, 0.206, 15.222], [5.858, 9.51, 16.77], [2.283, 1.198, 16.995], [2.3, 1.392, 12.998], [0.328, 5.773, 12.112], [10.584, 9.743, 15.484], [3.892, 0.192, 15.355], [4.319, 5.735, 20.612], [2.332, 1.594, 14.967], [2.264, 5.96, 17.574], [6.407, 9.764, 13.636], [3.268, 5.864, 16.769], [4.207, 4.029, 16.697], [7.123, 3.37, 16.023], [6.525, 6.63, 11.805]]}, "run_times": ["melt and quench of 2 cells with the learned potential PET-MAD, 64 runs (168 atoms): 2,251 to 5,944 s each on 4 vCPUs (AMD EPYC, Intel Xeon).", "r²SCAN relaxation, 119 runs (168 atoms): 182 to 920 s each on 16 vCPUs (AMD EPYC, Intel Xeon).", "HSE06 single point, 4 runs (168 atoms): 528 to 928 s each on 16 vCPUs (AMD EPYC, Intel Xeon)."]}